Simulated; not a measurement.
{"property": "adsorption energy", "adsorbate": "SiMe3(NH2)", "adsorbate_name": "aminotrimethylsilane", "adsorbate_formula": "C3H11NSi", "surface": "α-cristobalite SiO₂(101) with 4.9 single silanols per nm²", "series": ["Adsorption of trimethylsilyl compounds, Me3SiX, on α-cristobalite SiO₂(101) with 4.9 single silanols per nm², changing the group X", "Adsorption of SiMe3(NH2) on the metals, nitrides and oxides that meet in selective deposition, changing the surface"], "definition": "The energy of the slab with one adsorbate, less those of the relaxed clean slab and the free adsorbate, so that a negative one means binding. It has no zero-point, thermal or spin–orbit term.", "method": "Plane-wave PAW DFT, with a dipole correction and Gaussian smearing of 0.01 eV, extrapolated to none. r²SCAN+rVV10 relaxed the slabs at a cutoff of 570 eV with the Γ point. rev-vdW-DF2, RPBE-D3, HSE06-D3 and ωB97M-V are self-consistent single points on those structures, at 510 eV (570 for ωB97M-V). D3 is the dftd3 library's, with zero damping for RPBE and Becke–Johnson damping for HSE06. The free adsorbate is in a box, at Γ, relaxed from a conformer that the learned potential OrbMol chose. The DFT code's cutoffs are the middle of a smooth edge, and its single points have its search for lower electronic states. The slab's runs have no spin, and that with the adsorbate was tested for a magnetic state.", "slab": "The slab was cut from the bulk crystal, with two sheets of tetrahedra. Its lowest layers are held at the bulk's places, and their cut bonds are capped with H. Its top was annealed with the learned potential PET-MAD-S 1.6, and r²SCAN+rVV10 then chose among several forms. Its cell has 64 O, 32 Si and 16 H, and one adsorbate on one side, which is 0.61 per nm².", "search": "The learned potential PET-MAD with D3 and another learned potential proposed poses from 240 starts and 48 further moves. DFT took a few steps in 10 trials, and went on to relax 4. The search was for the whole molecule, and didn't look for its reactions, whose products may lie much lower. Starts were put in contact, so a barrier may lie between the gas and a structure here.", "known_errors": "Against 14 measured energies of small molecules on hydroxylated silica, r²SCAN+rVV10 failed our check. It missed them by 0.51 eV on average (95% of their mean), mostly binding too strongly, and changes between like cases by 0.30 eV (326%). The other methods' errors in the energies were 83% in rev-vdW-DF2, 78% in RPBE-D3, 101% in HSE06-D3 and 93% in ωB97M-V. All but one of those cases set a powder against the best site of a small patch of glass, which has deep hollows and strained Si. They leave out additions across a Si–O bond, by a rule made after the first results. On quartz, the one crystal, r²SCAN+rVV10's error was 5%. None of those adsorbates had Si. In 76 adsorptions of molecules on silicon and, less often, its oxide and nitride, mostly weak ones, the mean differences from our values corrected to CCSD(T) were 8% (0.05 eV) for r²SCAN+rVV10, 10% for rev-vdW-DF2, 12% for ωB97M-V, 15% for RPBE-D3 and 17% for HSE06-D3. In 70 random cases, two searches that were at least as thorough as this one differed by over 0.05 eV in five (by up to 1.2 eV, or about 50%), and in a sixth only one of them found a minimum with the molecule whole. So a lower structure is missed in a few per cent or more. In 25 cases, 1.3 to 2 times the area moved the energy by 0.02 eV on average (1%), and 0.19 at most. In 27 cases on nine crystalline faces, a slab half as thick again moved it by 0.01 eV on average (1%) and 0.08 at most, but on rutile TiO₂(110) the thickness moved it by up to 0.3 eV (12%).", "adsorption_energy_eV": {"r²SCAN+rVV10": -0.89, "rev-vdW-DF2": -0.84, "RPBE-D3": -0.86, "HSE06-D3": -0.93, "ωB97M-V": -0.83}, "agreement": "The 5 functionals agree on the sign. They span 0.10 eV, or 11% of r²SCAN+rVV10's value.", "log10_of_the_desorption_rate_per_s": {"about": "Only an estimate, which takes the binding energy for the barrier. Its prefactor of 1e16 per second is assumed, and could be off by two or three powers of ten. Each 0.1 eV of error in the energy is about another, and r²SCAN+rVV10 mostly binds too strongly, so the true rate is probably higher, and may lie outside the range. A reaction may come first.", "150 °C": {"r²SCAN+rVV10": 5, "range_over_the_functionals": [5, 6]}, "300 °C": {"r²SCAN+rVV10": 8, "range_over_the_functionals": [8, 9]}}, "in_r²SCAN+rVV10": {"geometry": {"about": "A bond here is a distance within 0.4 Å of the sum of two covalent radii, or 0.3 Å with H.", "binding": "No atom of it is within bonding distance of the surface. It donates 1 hydrogen bond and accepts 1 hydrogen bond.", "hydrogen_bonds_ang": [{"surface O–H···N": 1.61}, {"adsorbate N–H···O": 2.25}], "height_of_its_lowest_C_over_the_outermost_O_ang": 1.21, "its_most_changed_bonds_free_and_adsorbed_ang": {"Si–N": [[1.729, 1.773]], "N–H": [[1.008, 1.019], [1.008, 1.015]], "Si–C": [[1.867, 1.857], [1.876, 1.867], [1.867, 1.863]]}, "largest_move_in_the_slab_but_for_H_ang": {"O": 0.26}, "shortest_distance_to_its_periodic_images_ang": 8.87}, "parts_of_the_energy_eV": {"straining_the_slab": 0.32, "straining_the_adsorbate": 0.05, "joining_the_two_in_those_shapes": -1.26}, "rVV10's_term_within_the_whole_eV": -0.26, "bader_charges_e": {"net_on_the_adsorbate's_atoms": 0.1, "at_its_closest_bonds_before_and_after": {"surface H (which had bonds to 1 O)": [0.62, 0.63], "adsorbate N (which had bonds to 2 H and 1 Si)": [-1.55, -1.52], "adsorbate H (which had bonds to 1 N)": [0.37, 0.42], "surface O (which had bonds to 1 H and 1 Si)": [-1.45, -1.45]}}, "dipole_of_the_free_adsorbate_debye": 0.71, "shift_of_the_vacuum_level_on_adsorption_eV": -0.38, "other_relaxed_structures": [{"binding": "No atom of it is within bonding distance of the surface. It donates 1 hydrogen bond and accepts 2 hydrogen bonds.", "energy_from_the_same_zero_eV": -0.87}, {"binding": "No atom of it is within bonding distance of the surface. It accepts 1 hydrogen bond.", "energy_from_the_same_zero_eV": -0.84}], "structure": {"about": "In Å, from the slab's nearest atom, with z along the outward normal.", "cell_ang": [[12.857, 0.0, 0.0], [-2.052, 12.692, 0.0], [0.0, 0.0, 29.0]], "adsorbate": ["Si 2.03 0.35 1.84", "C 2.77 -0.42 3.37", "H 1.99 -0.74 4.07", "H 3.37 -1.30 3.11", "H 3.42 0.28 3.89", "C 3.35 0.84 0.63", "H 3.91 1.71 0.99", "H 2.92 1.11 -0.34", "H 4.07 0.04 0.48", "C 0.94 1.79 2.29", "H 0.08 1.47 2.90", "H 1.49 2.53 2.87", "H 0.54 2.28 1.40", "N 0.99 -0.81 0.98", "H 1.52 -1.50 0.45", "H 0.37 -1.33 1.59"], "nearest_atoms_of_the_slab": ["H 0.00 0.00 0.00", "O 3.21 -2.63 -0.52", "H -0.72 -2.06 -0.79", "O -0.71 0.46 -0.58", "O 4.65 -0.97 -1.95", "O 3.42 2.40 -2.63", "H 3.07 -3.58 -0.48", "O 0.91 2.20 -1.90", "O -0.43 -2.97 -0.90", "O 2.06 -1.12 -2.35", "O 5.20 3.49 -0.95", "Si 3.39 -1.97 -1.99", "H 6.11 3.45 -0.61", "Si 1.94 3.00 -2.86", "Si 4.97 2.77 -2.40", "O 5.80 1.39 -2.48", "Si -0.36 1.19 -1.98", "Si 5.70 -0.17 -2.88"]}}, "orbital_levels_from_the_vacuum_eV": {"about": "A thin slab's edges differ from a thick crystal's, and may be those of either face. An empty level within 1.2 eV of the vacuum is left out.", "r²SCAN+rVV10": {"clean_slab_over_the_whole_zone": {"highest_filled": -8.31, "lowest_empty": -1.59}, "free_adsorbate": {"highest_filled": -5.89}, "with_the_adsorbate_on_the_mesh": {"highest_filled": -6.83, "lowest_empty": -1.23, "shares_of_those_on_the_adsorbate": [0.83, 0.08]}}, "HSE06": {"clean_slab_over_the_whole_zone": {"highest_filled": -9.17, "lowest_empty": -1.4}, "free_adsorbate": {"highest_filled": -6.62}, "with_the_adsorbate_on_the_mesh": {"highest_filled": -7.52, "shares_of_those_on_the_adsorbate": [0.85]}}}, "runs_below": "They are those on the slab with its adsorbate, and any that ran out of memory. The references' had like inputs, and are left out with their warnings. The first steps were stopped after six on purpose, which the DFT code can call a failure.", "run_times": ["relaxations with a learned potential, and not DFT (128 atoms): 26 s on one shared H100.", "search for poses with the learned potential PET-MAD-S 1.6.0 and D3 (128 atoms): 1,409 s on 16 vCPUs (Intel Xeon).", "r²SCAN+rVV10 first steps from several poses in the DFT code, 3 runs (128 atoms): 348 to 538 s each on 8 vCPUs (AMD EPYC, Intel Xeon).", "r²SCAN+rVV10 relaxation, 4 runs (128 atoms): 29 to 253 s each on 8 vCPUs (AMD EPYC).", "r²SCAN+rVV10 single point, 3 runs (128 atoms): 136 to 226 s each on 8 vCPUs (AMD EPYC).", "rev-vdW-DF2 and RPBE single points (128 atoms): 50 s on 8 vCPUs (AMD EPYC).", "HSE06 single point (128 atoms): 30 s on one H200.", "ωB97M-V single point (128 atoms): 27 s on one H200."]}